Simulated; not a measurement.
{"formula": "Co2N", "space_group": "Pbcn", "property": "altermagnetism and spin splitting", "method": {"name": "r²SCAN", "program": "The DFT code and BoltzTraP2 26.3.1", "known_error": "Its classing of a given order agreed with a second analysis for all 137 antiferromagnets in our tests, and r²SCAN overstated the largest splitting by 40% in the one metal that we set against photoemission (Yang et al., arXiv:2405.12575)."}, "notes": ["The remaining notes are on the crystal's structure and ground state.", "r²SCAN can give a metal moments that are too large, or that the real one lacks, and can choose the wrong order.", "r²SCAN puts the magnetic metals Cr, Fe and Co too low in energy beside many of their compounds, so this crystal's energy above the hull may be too high."], "caution": "The crystal's structure or ground state is in some doubt; see the notes after the results.", "values": {"is_altermagnet": true, "largest_spin_moment_within_a_sphere_μB": 1.11, "wave_type": "d", "mean_splitting_in_the_top_1_eV_of_filled_states_eV": 0.037, "mean_splitting_in_the_bottom_1_eV_of_empty_states_eV": 0.057, "largest_splitting_in_those_filled_states_eV": 0.24, "largest_spin_polarisation_of_a_current_percent": 16, "is_clearly_below_other_sorts_of_order": false, "best_other_order_less_best_altermagnet_meV_per_magnetic_atom": 1.9}, "structure": {"cell": {"a": 4.224, "b": 5.346, "c": 4.86}, "sites": [["Co", "8d", 0.2449, 0.1173, 0.0815], ["N", "4c", 0, 0.8589, 0.25]], "relaxed_in": "r²SCAN", "starting_structure": "a guess, made by putting other elements into another crystal's structure, and relaxing or resizing it with learned potentials"}, "ground_state": {"method": "r²SCAN", "program": "dft", "energy_above_hull_meV_per_atom": 204, "magnetic_order": "antiferromagnetic"}, "notes_on_the_results": {"notes": ["In the calculated order, spins are parallel out to 2.62 Å, and opposed in all of the Co–Co pairs at 2.64 Å and in none at 2.67 Å. The real crystal's pattern can be another.", "It is an altermagnet, of d-wave type. No translation or inversion takes one spin's atoms to the other's, but a twofold rotation does. So the two spins' bands are split, with a sign that changes across two surfaces through Γ. Of the orders that were searched, the best that isn't an altermagnet lies within 4 meV per Co of it, which is too close to rank. An order that alternates from cell to cell is no altermagnet. For each of the 7 distinct ways to double the cell, the one that is most like this order was also run, with no atom moved from this order's own relaxed structure. The lowest of those, which alternates across the (100) planes, lies 6.5 meV per Co higher. The energy that is given for the best other order counts the lowest of the doubled cells too.", "The splittings leave out spin–orbit coupling, and are between each band and the same band of the other spin at its k-point. A mean splitting is over a mesh of 1,009 k-points that is skewed to keep off the planes where symmetry allows no splitting. The largest splitting found in the top 1 eV of the filled states is 0.24 eV, between −0.30 and −0.06 eV from the Fermi level, at a point near k = (0.26, 0.37, 0.17). Bands are paired in order of energy, which understates a splitting where they cross. By BoltzTraP2, at 300 K and with one relaxation time for both spins, a current is polarised by up to 16%, one way along [0 1 1] and the other way along [0 1 −1]. Here k is in the reciprocal axes of the conventional cell.", "The remaining notes are on the crystal's structure and ground state.", "Another structure of this formula, a measured one (COD 1528414) in space group Pnnm, lies 7 meV per atom below the crystal."]}, "run_times": {"this_property": ["r²SCAN single point with band energies (12 atoms, 800 k-points, bands at 504 k-points, spin-polarised): 32 s on 16 vCPUs (AMD EPYC).", "BoltzTraP2, band interpolation and Boltzmann transport for one spin (12 atoms, 10 bands, 501 irreducible k-points): 5 s on 16 vCPUs (AMD EPYC).", "r²SCAN single point, 9 runs (spin-polarised): from 10 s (12 atoms, 384 k-points) to 3.0 min (24 atoms, 192 k-points) on 16 vCPUs, summing to 7.9 min.", "Together these used 2.3 vCPU-hours."]}}